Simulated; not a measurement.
{"material": "amorphous Zr₅₄La₃₁Hf₁₅ oxide", "nominal_atomic_percent": {"Hf": 5.27, "La": 10.9, "O": 64.85, "Zr": 18.98}, "how_its_cells_were_made": "The learned potential PET-MAD-S 1.6 cooled 6 melts of about 100 atoms (starting temperature 4100 to 4400 K) at 90 to 98 K/ps, with its pressure corrected to DFT's, to 45% of their starting temperature, and then to 300 K in a few ps. VASP, in r²SCAN+rVV10 without spin, then relaxed each glass's atoms and volume at 0 K. Springs kept the hot anions from pairing. So fast a quench leaves more disorder than a real glass has, and the composition may really crystallise or unmix.", "cell": "Number 6 of 6. One cell's values scatter about the glass's.", "atoms_in_the_cell": {"Hf": 5, "La": 12, "O": 66, "Zr": 19}, "structure": {"method": "A learned potential's quench, last relaxed in r²SCAN+rVV10 by our DFT code.", "cubic_cell_side_angstrom": 11.272, "positions_angstrom": {"Hf": [[9.38, 2.19, 1.07], [7.29, 6.72, 8.37], [4.32, 5.37, 6.75], [4.49, 2.03, 8.34], [1.82, 4.12, 8.73]], "La": [[6.88, 10.71, 7.57], [4.09, 10.41, 2.31], [7.25, 8.31, 0.98], [2.12, 1.65, 0.07], [0.55, 7.54, 7.34], [0.93, 9.06, 0.46], [6.84, 8.23, 4.84], [6.12, 0.59, 11.16], [4.28, 3.12, 2.82], [9.71, 6.08, 3.62], [4.11, 8.72, 9.52], [10.2, 6.1, 10.59]], "O": [[0.81, 6.65, 0.61], [3.04, 6.8, 7.59], [5.59, 1.37, 6.82], [6.21, 2.22, 9.37], [0.39, 0.59, 9.61], [6.33, 4.28, 2.93], [0.18, 2.5, 4.64], [5.11, 1.01, 3.65], [4.85, 9.57, 7.27], [6.84, 4.76, 10.44], [8.68, 6.22, 1.33], [11.18, 11.02, 3.97], [3.84, 4.12, 0.55], [7.45, 8.27, 7.23], [10.69, 5.95, 5.95], [4.23, 1.21, 1.04], [4.93, 9.03, 0.41], [0.56, 0.49, 6.97], [3.57, 9.94, 4.73], [9.41, 1.24, 6.16], [8.86, 5.44, 8.54], [2.46, 2.19, 9.02], [8.98, 2.9, 8.1], [9.0, 0.95, 2.75], [7.56, 6.08, 4.51], [6.36, 5.24, 7.06], [4.77, 7.02, 5.62], [0.62, 5.5, 2.94], [3.47, 6.7, 11.01], [7.32, 2.29, 4.5], [5.5, 8.24, 2.87], [1.87, 11.17, 1.87], [11.24, 1.66, 1.33], [5.91, 6.18, 0.94], [2.17, 9.4, 7.63], [2.54, 3.96, 6.7], [3.15, 5.9, 2.6], [4.78, 4.12, 5.19], [4.05, 4.29, 8.75], [2.64, 8.46, 2.09], [10.93, 8.44, 9.68], [5.53, 6.86, 9.23], [1.97, 3.03, 2.15], [9.65, 9.76, 0.67], [4.32, 0.3, 9.27], [7.23, 10.11, 9.92], [1.32, 4.04, 10.7], [8.35, 7.69, 10.0], [8.66, 10.39, 4.55], [0.27, 3.04, 7.67], [7.28, 2.55, 0.72], [9.06, 1.42, 10.3], [8.5, 8.34, 3.01], [1.83, 7.67, 5.21], [8.95, 4.05, 5.5], [6.77, 10.71, 1.96], [6.23, 10.62, 5.21], [3.08, 1.01, 6.94], [9.16, 3.65, 2.61], [10.4, 8.82, 6.15], [11.19, 8.41, 2.84], [9.31, 3.94, 11.2], [2.66, 1.53, 4.44], [0.3, 5.47, 8.55], [9.38, 10.7, 8.12], [2.34, 10.17, 10.31]], "Zr": [[6.8, 4.32, 4.99], [7.96, 3.19, 9.76], [4.38, 0.37, 5.43], [1.06, 1.28, 3.06], [9.25, 9.56, 9.87], [4.3, 7.25, 1.62], [9.75, 9.86, 2.81], [2.03, 11.19, 8.54], [10.09, 4.57, 7.2], [1.55, 7.24, 3.34], [10.23, 1.3, 8.35], [1.85, 4.95, 1.21], [7.44, 4.66, 1.28], [7.12, 0.4, 3.69], [3.5, 8.48, 6.18], [1.6, 2.25, 6.11], [10.35, 10.68, 5.82], [4.83, 5.27, 10.48], [9.37, 2.42, 4.45]]}}, "density": {"method": "The volume that VASP's r²SCAN+rVV10 gave after the learned potential's quench.", "known_error": "It was 4% from the measured density (root mean square) in 45 oxide glasses and dense films.", "g_per_cm3": 6.2}, "thermal_conductivity": {"method": "Calculated by the harmonic theory of Allen and Feldman, in r²SCAN+rVV10 without spin, by our plane-wave PAW DFT code. That relaxed the cell's atoms again at its volume, to 0.003 eV/Å, and found its force constants by perturbation theory, at 500 eV and Γ. They were interpolated to 4×4×4 wavevectors, with the long-ranged forces of the Born charges. A mode's diffusivity sums its couplings to the others by the heat flux, and we gave that sum's delta function a Gaussian's standard deviation of 0.99 meV, which is four spacings of the lower half of the modes. The modes have Bose–Einstein statistics, and the structure is frozen at every temperature. Anharmonicity, the long free paths of sound waves, any electrons' heat and a film's interfaces are left out.", "known_error": "It usually reads low, and it failed its check on films. For about 55 bulk oxide glasses at room temperature, it gave a median 0.8 of the measured value, and 0.65 to 1.1 for eight in ten. About a quarter of those were measured as diffusivities, which we multiplied by our own heat capacities. For 19 oxide and nitride films the median was 0.8 too, but that range was 0.5 to 1.6, and it predicted the changes between one laboratory's films no better than assuming none. In–Zn and In–Ga–Zn oxides read 0.45 to 0.75, and no oxide of Hf or Zr could be checked. Other temperatures are nearly unchecked, and the cold values can be much lower still, as Si₃N₄'s was at 100 K.", "cautions": ["Some of these results are doubtful; see the notes after them."], "at_300_k_w_per_m_k": 0.859, "along_x_y_and_z_at_300_k_w_per_m_k": [0.862, 0.835, 0.878], "by_temperature_w_per_m_k": {"100 K": 0.443, "150 K": 0.607, "200 K": 0.723, "250 K": 0.803, "300 K": 0.859, "400 K": 0.925, "500 K": 0.962, "600 K": 0.983}, "notes_on_the_results": {"cautions": ["In this cell, some interpolated modes away from Γ are imaginary, and are left out."]}}, "dielectric_response": {"method": "Perturbation theory in r²SCAN+rVV10 by our DFT code, on a shifted 2×2×2 mesh, with the ions' part from the harmonic modes at Γ. One soft mode can dominate that part in a cell.", "known_error": "These weren't themselves checked against measurements. In 356 oxide cells both constants were a median 2% above those of a method in VASP, whose static constant erred by about 25% against measured oxides. That one was 1.6 to 1.8 times too high for five of nine films with much La or Zr, and only 0.4 to 0.6 of the four highest measured constants, those of Nb₂O₅, SrTa₂O₆, LaLuO₃ and a bismuth borate.", "electronic_dielectric_constant": 4.42, "static_dielectric_constant": 28.3, "mean_born_charges_e": {"Hf": 4.85, "La": 4.25, "O": -2.58, "Zr": 5.01}}, "run_times": ["r²SCAN+rVV10 relaxation, perturbation theory with a field and Allen–Feldman sums in our DFT code (102 atoms): 768 s on 16 vCPUs (AMD EPYC)."]}